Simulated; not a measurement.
{"formula": "NiPt(NH3)4(C2O4)2·4H2O", "space_group": "I222", "property": "band gap", "method": {"name": "HSE06, without phonons or spin–orbit coupling, but for the values that name the coupling", "program": "dft", "known_error": "In our tests on 44 magnetic insulators of 3d metals, HSE06 missed the measured gap, mostly an edge of absorption, by 0.7 eV on average, and was usually too wide."}, "notes": ["The least direct gap is taken within one spin.", "HSE06's band edges were sought on its k-mesh, at points where the ground state's bands lie at or near their edges, and where its own levels pointed to a narrower gap. So a place that symmetry doesn't fix is usually taken from those bands, and is only rough.", "Excitations within a partly filled d shell can absorb light far below this gap.", "That is with the moments along c, and is only an estimate, since a magnet's band edges may be other states in the two methods.", "Coordinates of k are in the reciprocal axes of the conventional cell.", "The remaining notes are on the crystal's structure and ground state.", "r²SCAN+U+rVV10 can choose the wrong magnetic order, or give one to a crystal that really has none."], "caution": "The crystal's structure or ground state is in some doubt; see the notes after the results.", "structure": {"cell": {"a": 7.075, "b": 7.098, "c": 14.968}, "sites": [["N", "8k", 0.2081, 0.0018, 0.5954], ["H", "8k", 0.0038, 0.3898, 0.6881], ["H", "8k", 0.14, 0.4988, 0.4456], ["H", "8k", 0.1502, 0.0127, 0.6578], ["H", "8k", 0.2019, 0.3861, 0.0887], ["H", "8k", 0.2099, 0.3829, 0.9055], ["Ni", "2a", 0, 0, 0], ["Pt", "2c", 0, 0, 0.5], ["C", "8k", 0.0041, 0.1098, 0.8206], ["O", "4e", 0.283, 0, 0], ["O", "4j", 0, 0.5, 0.3516], ["O", "8k", 0.0025, 0.1896, 0.8965], ["O", "8k", 0.0121, 0.1883, 0.7468]], "relaxed_in": "r²SCAN+U+rVV10 (U = 2.4 eV on Ni)", "starting_structure": "a calculated one from the Open Quantum Materials Database"}, "values": {"band_gap_eV": 4.62, "gap_type": "between opposite spins", "valence_top_at": "zone-boundary point k = (0.5, 0.5, 0)", "conduction_bottom_at": "near k = (0.55, 0, 0)", "least_direct_gap_eV": 4.67, "least_direct_gap_at": "zone-boundary point k = (0.5, 0.5, 0)", "band_gap_with_spin_orbit_eV": 4.31, "sizes_of_the_largest_moments_within_atomic_spheres_μB": {"Ni": 1.73}}, "ground_state": {"method": "r²SCAN+U+rVV10", "program": "dft", "energy_above_hull_meV_per_atom": 47, "band_gap_eV": 3.42, "band_gap_with_spin_orbit_eV": 3.11, "magnetic_order": "ferromagnetic", "kind_of_order_is_decided_in_this_method": false}, "notes_on_the_results": {"notes": ["The valence top is in the minority spin, and the conduction bottom in the other.", "The gap with spin–orbit coupling is HSE06's, less the 0.31 eV that the coupling takes from the gap in r²SCAN+U+rVV10 on this structure.", "The remaining notes are on the crystal's structure and ground state.", "The magnetic order is undecided, since the lowest states are too close to rank with confidence. The spins lie 7.1 Å or more apart and hardly couple, so they would be paramagnetic at all but the lowest temperatures."]}, "run_times": {"this_property": ["HSE06 single point with band energies (42 atoms, 16 k-points, bands at 4 k-points, spin-polarised): 99 s on 16 vCPUs (Intel Xeon)."]}}